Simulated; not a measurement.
{"material": "amorphous Ni₇₂N₂₈", "nominal_atomic_percent": {"N": 28.0, "Ni": 72.0}, "how_its_cells_were_made": "The learned potential PET-MAD-S 1.6 cooled 6 melts of about 100 atoms (starting temperature 1800 to 2100 K) at 41 to 46 K/ps, with its pressure corrected to DFT's, to 45% of their starting temperature, and then to 300 K in a few ps. VASP, in r²SCAN at one k-point, with collinear spin from a ferromagnetic start, then relaxed each glass's atoms and volume at 0 K. Springs keep nitrogen atoms from pairing while a cell is hot, so a real melt might lose that nitrogen as gas. So fast a quench leaves more disorder than a real glass has, and the composition may really crystallise or unmix.", "cell": "Number 6 of 6. One cell's values scatter about the glass's.", "atoms_in_the_cell": {"N": 28, "Ni": 72}, "structure": {"method": "A learned potential's quench, relaxed in r²SCAN by VASP.", "cubic_cell_side_angstrom": 10.044, "positions_angstrom": {"N": [[9.93, 7.16, 4.23], [5.25, 9.33, 5.48], [3.14, 3.31, 3.24], [7.2, 3.15, 4.91], [9.86, 4.72, 2.98], [6.81, 7.11, 6.32], [6.88, 8.29, 0.17], [4.15, 8.99, 2.84], [7.36, 8.28, 3.33], [1.36, 2.22, 8.6], [9.43, 6.52, 9.13], [0.21, 1.28, 5.1], [4.24, 7.22, 9.64], [4.85, 0.61, 9.72], [6.45, 2.21, 2.14], [10.04, 4.47, 6.49], [4.84, 5.73, 3.85], [1.99, 8.32, 5.34], [6.74, 5.68, 1.57], [1.71, 9.37, 8.54], [1.24, 0.57, 1.79], [5.56, 4.79, 8.54], [8.86, 9.8, 7.79], [2.26, 7.19, 2.0], [4.19, 2.38, 6.47], [1.25, 4.01, 0.56], [8.39, 3.08, 8.84], [3.57, 5.39, 6.44]], "Ni": [[0.93, 7.65, 0.88], [5.01, 5.23, 2.02], [3.92, 2.46, 4.68], [1.84, 9.83, 0.24], [9.05, 7.83, 2.71], [6.03, 2.51, 6.22], [6.31, 1.67, 3.91], [9.38, 5.94, 7.39], [2.34, 3.73, 9.08], [1.84, 4.78, 6.78], [8.22, 3.95, 6.29], [0.0, 3.32, 8.02], [0.26, 8.06, 8.52], [9.65, 9.86, 1.28], [3.53, 9.02, 4.63], [3.85, 7.16, 3.03], [0.41, 7.58, 6.04], [4.31, 3.91, 7.44], [5.25, 8.75, 9.45], [8.49, 1.81, 5.09], [8.14, 1.51, 7.67], [8.5, 3.78, 3.71], [2.77, 3.93, 1.5], [2.7, 7.87, 8.94], [3.16, 6.2, 0.68], [2.36, 9.12, 2.39], [8.5, 4.86, 9.43], [8.47, 5.64, 2.03], [0.93, 6.2, 2.78], [0.04, 5.41, 4.92], [7.82, 9.61, 9.32], [0.34, 0.67, 8.38], [2.98, 7.09, 6.25], [4.76, 2.81, 2.34], [1.32, 3.73, 3.4], [1.98, 0.94, 4.98], [6.78, 5.84, 7.65], [1.21, 2.05, 0.45], [8.15, 7.18, 4.98], [5.39, 8.23, 6.91], [9.71, 3.64, 1.45], [4.72, 4.13, 9.98], [8.2, 9.8, 3.88], [6.65, 3.34, 8.49], [2.57, 1.58, 2.61], [0.19, 1.15, 3.27], [5.91, 4.25, 4.22], [8.55, 7.5, 0.31], [0.82, 5.56, 9.72], [4.62, 0.03, 1.5], [6.79, 0.13, 5.91], [7.23, 9.25, 1.66], [8.13, 1.59, 2.22], [0.72, 8.87, 4.13], [5.75, 9.21, 3.67], [4.28, 0.6, 6.25], [2.52, 2.05, 7.23], [6.29, 1.53, 0.47], [5.99, 6.58, 0.14], [6.47, 6.64, 3.29], [4.25, 6.16, 8.16], [3.3, 4.85, 4.6], [9.51, 9.93, 6.07], [5.29, 6.13, 5.66], [8.76, 1.83, 10.04], [0.64, 2.96, 5.61], [2.07, 9.38, 6.78], [5.89, 0.81, 8.2], [3.5, 0.14, 8.55], [8.03, 8.26, 7.14], [7.02, 3.81, 1.47], [3.73, 1.95, 0.19]]}}, "density": {"method": "The volume that VASP's r²SCAN gave after the learned potential's quench.", "known_error": "Against 31 measured amorphous metals it was 3% high on average, and its root-mean-square error in a change was 9%.", "g_per_cm3": 7.57}}